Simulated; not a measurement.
{"film": "amorphous Al₂SiO₅", "gas": "H₂", "method": "Plane-wave PAW DFT in VASP 6.6.1, at Γ, in fixed periodic cells with one neutral molecule or atom of the gas. The learned potential PET-MAD-S 1.6, with D3, proposed the sites and paths, and chose the optimiser's steps. Any structure here was then relaxed on r²SCAN+rVV10's own forces, with a cutoff of 400 eV and VASP's standard PAW datasets for most non-metals. Those settings also gave the vibrations, and leave multiple bonds such as N₂'s about 1% too long. Energies are single points at those structures, with more accurate datasets and a cutoff of 600 eV, in r²SCAN+rVV10, rev-vdW-DF2, PBE0-D3(BJ) and r²SCAN. The last lacks long-range dispersion, and any of them may prefer another site or path than the first's. Spin is assumed to be absent. Energies have no zero-point or thermal term, unless they say so.", "cells": "The film is modelled by 6 periodic cells, with no surface, which were chosen from 8 for a low energy, a wide gap and few dangling bonds. First the learned potential PET-MAD-S 1.6 quenched them from the melt at a median of about 70 K/ps, with springs to keep hot anions from pairing. r²SCAN, in an earlier build of our DFT code, then aged each by keeping whichever of over 100 local disturbances lowered it, and r²SCAN+rVV10 relaxed it to zero stress. This case tried 5 of them, with their atoms relaxed again in VASP.", "check_against_measurements": "This case has no verdict of its own. r²SCAN+rVV10's medians, with zero-point energy, were compared with measurements by marks that were set beforehand. For He, Ne, H₂, O₂, Ar and N₂ in plain, melt-quenched amorphous SiO₂ they're 0.07 eV from silica glass's heats of solution on average, and five bind too strongly. That passes the mark of 0.1 eV, but is 64% of their mean size, so it shows little more than that they're small. SiO₂ of ordinary density that was built by bond switching does the same.", "known_errors": "These are in r²SCAN+rVV10, with percentages of the values' mean size. A case's cells scatter by 0.12 eV (33%) on average, as a standard deviation, so a median of five is itself rough. In cells of 22 films, nearly all of light elements, eight k-points, relaxing at the final settings, or single points in a second code (our DFT code) each moved the value by at most 0.006 eV (under 2%) on average, as did eight copies of the cell with one molecule, in the learned potential. A harder search from another seed found a site more than 0.05 eV lower in 1 of 30 cells, by 0.38 eV (57% of that one).", "film_alone": {"atoms_in_a_cell": {"Al": 28, "O": 70, "Si": 14}, "density_g_per_cm3": 2.81, "median_gap_at_Γ_eV": {"r²SCAN+rVV10": 4.51, "rev-vdW-DF2": 3.9, "PBE0-D3(BJ)": 6.47, "r²SCAN": 4.6}}, "definitions": "A cell's energy of solution is that of moving one molecule or atom from the vacuum to the lowest site found in that cell, and is negative where it binds. The gas has to stay whole, with no new covalent bond, though it may bind to a metal's ion, and H₂O, NH₃, HF and H₂ to any cation. The potential relaxed it from dozens of starts in each cell, and r²SCAN+rVV10 from the lowest few of those. A real film also has rare sites that cells so small lack, which could hold the first of a gas more tightly. The gas's vibrations are harmonic, with the film held. One whose force constant is negative or under 0.05 eV/Å² is listed as soft, and is raised to that wherever it's used. The film's strain energy is that of its atoms as they stand, with the gas taken away, minus the relaxed film's. Two of the film's atoms count as bonded up to 0.33 Å beyond their covalent radii's sum, but not a metal to a metal, Si or Ge, nor two cations that only share an edge. A bond is listed as broken or made only if their distance also changes by more than 0.5 Å.", "cells_with_a_value": 5, "free_gas_in_r²SCAN+rVV10": {"bonds_Å": [0.742], "wavenumbers_per_cm": [4400]}, "median_energy_of_solution_eV": {"r²SCAN+rVV10": -0.07, "rev-vdW-DF2": -0.02, "PBE0-D3(BJ)": -0.09, "r²SCAN": 0.04}, "methods_with_dispersion_agree": {"on_the_sign": true, "spread_eV": 0.07, "as_a_percent_of_r²SCAN+rVV10's": 100}, "r²SCAN+rVV10's_median_with_the_gas's_zero-point_energy_eV": 0.03, "by_cell": {"cell 1": {"energy_above_the_free_gas_eV": {"r²SCAN+rVV10": 0.03, "rev-vdW-DF2": 0.08, "PBE0-D3(BJ)": 0.0, "r²SCAN": 0.15}, "r²SCAN+rVV10": {"zero-point_energy_above_the_free_gas's_eV": 0.11, "gas's_wavenumbers_per_cm": [240, 310, 360, 450, 520, 4360], "gas's_bonds_Å": [0.745], "nearest_contacts_Å": "H···O 2.38, H···O 2.46, H···O 2.62, H···O 2.72, H···O 2.73, H···Al 2.74", "gas's_Bader_charge": 0.0, "from_its_centre_to_the_untouched_film's_nearest_atom_Å": 2.57, "film's_largest_move_Å": "O 0.06", "film's_strain_energy_eV": 0.02, "film's_bonds_changed": "none", "gas's_atoms_from_its_centre_Å": "H 0.30 -0.22 -0.02; H -0.30 0.22 0.02", "film's_atoms_within_4_Å_of_that_centre": "O -0.19 -2.48 -0.85; O -2.62 0.40 0.51; O 0.09 -0.40 -2.74; O -0.63 1.22 2.42; O 1.76 1.79 1.21; O 0.98 2.24 -1.35; Al -0.98 -1.62 -2.17; O 1.73 -0.66 2.26; Al -2.07 0.14 2.10; Al 0.23 1.35 -2.72; Si 2.25 2.05 -0.34; O 2.97 0.65 -0.81; O -2.54 -1.10 -1.58; O -1.05 -1.22 2.84; Al 0.26 2.70 1.94; Al 0.35 -0.01 3.32; Si -3.40 0.16 -0.86; O -1.17 2.28 -2.52; O 0.72 -3.06 1.77; Al 1.28 -3.40 -0.13; Si 2.12 -2.26 2.03; Al -0.54 3.47 -1.20; O -0.02 3.78 0.53; O 2.78 -2.56 0.56; Al 2.81 0.85 2.47"}}, "cell 2": {"energy_above_the_free_gas_eV": {"r²SCAN+rVV10": -0.13, "rev-vdW-DF2": -0.1, "PBE0-D3(BJ)": -0.15, "r²SCAN": -0.02}, "r²SCAN+rVV10": {"zero-point_energy_above_the_free_gas's_eV": 0.1, "gas's_wavenumbers_per_cm": [170, 240, 330, 440, 500, 4300], "gas's_bonds_Å": [0.749], "nearest_contacts_Å": "H···O 2.50, H···O 2.54, H···Al 2.72, H···O 2.72, H···O 2.87, H···O 2.87", "gas's_Bader_charge": 0.0, "from_its_centre_to_the_untouched_film's_nearest_atom_Å": 2.68, "film's_largest_move_Å": "O 0.03", "film's_strain_energy_eV": 0.01, "film's_bonds_changed": "none", "gas's_atoms_from_its_centre_Å": "H -0.14 0.31 0.17; H 0.14 -0.31 -0.17", "film's_atoms_within_4_Å_of_that_centre": "O -2.62 0.20 0.68; O 2.47 -1.11 0.25; Al 2.65 0.59 0.38; O 2.11 1.78 -0.84; O -2.30 -1.74 -0.77; O -0.07 -2.10 -2.20; O 0.70 2.94 0.93; O 2.21 1.16 1.99; Al 1.57 1.30 -2.47; Si -3.07 -0.13 -0.89; O -0.09 1.57 -2.84; O 1.98 -0.36 -2.57; O -2.41 -0.10 -2.49; O -1.67 -2.18 2.12; Al -1.85 -2.95 0.51; Al -1.73 -1.79 -2.50; O -1.38 3.06 -1.12; Si 1.18 2.36 2.42; Si 1.06 -1.53 -3.15; O -0.21 2.00 3.16; O -0.41 -3.79 0.08; Al -0.59 3.90 0.17; Si -3.37 0.18 2.09"}}, "cell 3": {"energy_above_the_free_gas_eV": {"r²SCAN+rVV10": -0.2, "rev-vdW-DF2": -0.17, "PBE0-D3(BJ)": -0.22, "r²SCAN": -0.09}, "r²SCAN+rVV10": {"zero-point_energy_above_the_free_gas's_eV": 0.12, "gas's_wavenumbers_per_cm": [200, 300, 380, 480, 670, 4210], "gas's_bonds_Å": [0.756], "nearest_contacts_Å": "H···O 2.27, H···Al 2.29, H···O 2.50, H···O 2.61, H···O 2.75, H···O 2.87", "gas's_Bader_charge": 0.0, "from_its_centre_to_the_untouched_film's_nearest_atom_Å": 2.37, "film's_largest_move_Å": "Al 0.05", "film's_strain_energy_eV": 0.03, "film's_bonds_changed": "none", "gas's_atoms_from_its_centre_Å": "H 0.34 -0.02 0.16; H -0.34 0.02 -0.16", "film's_atoms_within_4_Å_of_that_centre": "Al -0.35 -2.26 -0.40; O 1.95 1.14 1.27; O -1.98 -1.75 0.51; O -1.00 -1.68 -2.03; O 1.37 -1.91 -1.56; O 0.63 -2.75 1.03; Si 0.47 -1.49 -2.87; O 0.42 0.08 -3.25; Al -2.10 -1.18 2.26; O -2.50 0.49 2.29; Si 3.06 1.79 0.31; O 2.62 2.58 -0.97; O -0.83 -1.76 3.32; Al 1.87 1.88 2.87"}}, "cell 4": {"energy_above_the_free_gas_eV": {"r²SCAN+rVV10": -0.07, "rev-vdW-DF2": -0.02, "PBE0-D3(BJ)": -0.09, "r²SCAN": 0.04}, "r²SCAN+rVV10": {"zero-point_energy_above_the_free_gas's_eV": 0.1, "gas's_wavenumbers_per_cm": ["soft", 260, 300, 440, 530, 4320], "gas's_bonds_Å": [0.748], "nearest_contacts_Å": "H···O 2.24, H···O 2.40, H···Al 2.47, H···O 2.56, H···O 2.80, H···O 2.90", "gas's_Bader_charge": -0.01, "from_its_centre_to_the_untouched_film's_nearest_atom_Å": 2.56, "film's_largest_move_Å": "O 0.07", "film's_strain_energy_eV": 0.02, "film's_bonds_changed": "none", "gas's_atoms_from_its_centre_Å": "H 0.14 -0.14 0.32; H -0.14 0.14 -0.32", "film's_atoms_within_4_Å_of_that_centre": "O -0.99 1.37 -1.99; Al -0.14 1.40 2.23; O 1.48 0.47 2.21; O -1.15 -0.03 2.52; O 1.26 -1.88 -1.65; O -2.64 -1.10 0.61; O 2.99 -0.65 0.07; O 0.61 2.82 1.33; Si 2.37 -2.06 -0.54; O 1.17 2.74 -1.27; Si -0.39 2.84 -1.64; Si -2.52 -0.75 2.17; Al 1.96 2.91 0.25; Al 3.16 0.32 1.56; O 1.85 -3.02 0.64; O -1.74 2.56 2.12; O -2.48 -0.57 -2.81; Si -1.84 0.83 -3.25; Al -2.66 -2.78 0.14; O -1.34 3.59 -0.53; O -1.17 -3.66 0.62"}}, "cell 5": {"energy_above_the_free_gas_eV": {"r²SCAN+rVV10": 0.02, "rev-vdW-DF2": 0.05, "PBE0-D3(BJ)": 0.0, "r²SCAN": 0.14}, "r²SCAN+rVV10": {"zero-point_energy_above_the_free_gas's_eV": 0.12, "gas's_wavenumbers_per_cm": [230, 300, 370, 490, 520, 4350], "gas's_bonds_Å": [0.746], "nearest_contacts_Å": "H···O 2.30, H···O 2.52, H···O 2.53, H···O 2.63, H···O 2.68, H···O 2.80", "gas's_Bader_charge": 0.0, "from_its_centre_to_the_untouched_film's_nearest_atom_Å": 2.48, "film's_largest_move_Å": "O 0.66", "film's_strain_energy_eV": 0.02, "film's_bonds_changed": {"made": {"Al–O": 1}}, "gas's_atoms_from_its_centre_Å": "H -0.29 -0.21 -0.10; H 0.29 0.21 0.10", "film's_atoms_within_4_Å_of_that_centre": "O -2.27 -0.72 -1.16; O 0.24 2.52 -0.92; O -0.07 -2.14 1.67; O 1.25 0.00 2.42; O 1.47 0.59 -2.27; Si 1.42 -1.50 2.03; O 2.28 -1.69 0.63; O -2.12 2.05 0.13; Si 0.51 1.90 -2.35; Al -1.57 -0.42 -2.66; O -2.17 0.06 2.43; O -0.96 1.33 -2.85; Si -1.05 3.19 -0.20; Al -1.73 -1.73 2.36; Al -2.96 1.31 1.41; O 1.90 -2.20 -2.06; Si 2.14 -2.82 -0.62; O -0.24 -1.16 -3.53; O -0.28 2.23 3.07; Al 1.64 -0.99 -3.29; Al -3.38 -1.77 -0.40; Al 0.77 0.99 3.71; Al 3.29 0.85 -1.98; O -2.93 -2.40 1.19"}}}, "notes_on_the_results": {"doubts": ["At cell 5's lowest site, the film has settled 0.06 eV below its first form, even with the gas taken out, so that energy counts from the settled film."]}, "run_times": ["r²SCAN+rVV10 relaxation and vibrations of the free gas, in VASP (2 atoms): 198 s on 16 vCPUs (AMD EPYC).", "single points in r²SCAN+rVV10, then rev-vdW-DF2, then r²SCAN, then PBE0-D3(BJ), in VASP, 17 runs (2 to 114 atoms): 162 to 1,690 s each on 16 vCPUs (AMD EPYC, Intel Xeon).", "r²SCAN+rVV10 relaxation of the film alone, in VASP, 11 runs (112 atoms): 148 to 758 s each on 16 vCPUs (AMD EPYC, Intel Xeon).", "the search for sites and paths with the learned potential PET-MAD-S 1.6, 5 runs (114 atoms): 3,555 to 6,916 s each on 16 vCPUs (AMD EPYC, Intel Xeon).", "r²SCAN+rVV10 relaxation of the gas at a site, in VASP, 20 runs (114 atoms): 109 to 357 s each on 16 vCPUs (AMD EPYC, Intel Xeon).", "r²SCAN+rVV10 search for the saddle at a top, in VASP, 25 runs (114 atoms): 263 to 596 s each on 16 vCPUs (AMD EPYC, Intel Xeon).", "r²SCAN+rVV10 relaxations from both sides of the highest top, in VASP, 5 runs (114 atoms): 885 to 1,843 s each on 16 vCPUs (AMD EPYC, Intel Xeon).", "single points in r²SCAN+rVV10, in VASP, 10 runs (112 atoms): 200 to 363 s each on 16 vCPUs (AMD EPYC, Intel Xeon).", "r²SCAN+rVV10 vibrations of the gas in the held film, in VASP, 10 runs (114 atoms): 398 to 865 s each on 16 vCPUs (AMD EPYC, Intel Xeon)."]}